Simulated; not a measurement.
{"formula": "Ba4PN", "space_group": "P2/m", "property": "relaxed structure and formation energy", "method": {"name": "r²SCAN+rVV10", "program": "dft", "known_error": "On layered crystals in our tests, it missed measured formation enthalpies by 0.08 eV per atom and volumes by 1.9% on average. Its competing phases and elements may have used any of our builds. Put on one zero, their energies agreed within 0.13 meV per atom in nine of ten, but about one magnetic run in fifty ended in another state."}, "notes": ["A learned potential took the relaxation's first steps, and DFT finished it. No distortion of lower symmetry was looked for, except any that an order of spins or orbitals brings, so the crystal may be unstable against one.", "A label such as Ba1 counts that element's sites, in the structure's order.", "The formation energy is relative to bcc Ba, black P (measured enthalpies usually start from red P or else from white P, which lies higher) and N₂ molecules.", "r²SCAN+rVV10 can give a metal moments that are too large, or that the real one lacks, and can choose the wrong order."], "caution": "Some of these results are doubtful; see the notes after them.", "values": {"formation_energy_eV_per_atom": -0.783, "cohesive_energy_eV_per_atom": 3.66, "band_gap_eV": 0.0, "states_at_fermi_level_per_eV_per_atom": 0.06, "unenhanced_sommerfeld_coefficient_mJ_per_K2_per_mol_of_atoms": 0.15, "density_g_per_cm3": 3.95, "volume_Å3_per_atom": 41.61, "magnetic_order": "antiferromagnetic", "kind_of_order_is_decided_in_this_method": true, "net_moment_μB_per_formula_unit": 0.0, "dimensions_of_bonding": 2, "is_polar": false, "nearest_neighbours_Å": {"Ba–N": 2.81, "Ba–P": 3.09}, "neighbours": {"Ba1": "2 N at 2.84 Å and 1 P at 3.09 Å [BaN₂P, with angles of 94 and 98°]", "Ba2": "1 N at 2.81 Å and 2 P at 3.09 Å [BaNP₂, with angles of 88 and 94°]", "P": "6 Ba at 3.09 Å [PBa₆ octahedron, angles 81 to 99°]", "N": "6 Ba (2 at 2.81 and 4 at 2.84 Å) [NBa₆ octahedron, angles 82 to 98°]"}, "shortest_distances_of_other_pairs_Å": {"Ba–Ba": 3.71}, "energy_above_hull_meV_per_atom": null}, "structure": {"cell": {"a": 7.53, "b": 4.287, "c": 7.917, "beta": 102.35}, "sites": [["Ba", "2m", 0.3135, 0, 0.8039], ["Ba", "2n", 0.2469, 0.5, 0.2138], ["P", "1a", 0, 0, 0], ["N", "1e", 0.5, 0.5, 0]], "relaxed_in": "r²SCAN+rVV10", "before_relaxation": {"source": "a calculated one from the Alexandria database", "space_group": "P2/m", "cell": {"a": 7.636, "b": 4.343, "c": 7.819, "beta": 91.21}, "sites": [["Ba", "2m", 0.3505, 0, 0.8018], ["Ba", "2n", 0.2057, 0.5, 0.2106], ["P", "1a", 0, 0, 0], ["N", "1e", 0.5, 0.5, 0]]}}, "notes_on_the_results": {"notes": ["The energy above the hull has no value, since the competing phases weren't searched for spins that no one atom holds, which could lower them too. Nor were the elements, so the formation energy may be too low. The crystal's state without spin lies at least 81 meV per atom above the hull, by our list of measured and predicted phases in the same method, and perhaps much more.", "The states at the Fermi level are averaged over about 0.1 eV. Its bands overlap so little that this average may be what gives it most of them, so they and the Sommerfeld coefficient are only rough.", "Through its 1 P and 2 N, Ba1 shares edges with 3 Ba, and corners with 9 Ba (Ba–N/P–Ba 89 to 180°). Through its 2 P and 1 N, Ba2 shares edges with 3 Ba, and corners with 9 Ba (Ba–N/P–Ba 88 to 180°).", "The strongest bonds, judged by their lengths, form layers, and the shortest contact between those is Ba–Ba at 5.07 Å.", "The spin density's absolute value adds up to 0.96 μB per formula unit, and the moments within atomic spheres, without their signs, to 0.02. Before it's relaxed, this state lies 12.5 meV per atom below the one without spin. DFT often gives a crystal a spread spin that the real one lacks, so that spin, and any gap that it opens, may not be real.", "The lowest ferrimagnetic state lies 4.6 meV per atom above this one, with the full k-points and before either is relaxed.", "It has no gap, as the valence and conduction bands overlap, by at least 0.05 eV.", "Its bands, in r²SCAN+rVV10, touch or overlap only slightly, and that functional can close a real gap."]}, "run_times": {"relaxation_and_ground_state": ["The learned potential PET-MAD, first guess at the structure, which DFT may not use (6 atoms): 13 s on 4 vCPUs (Intel Xeon).", "r²SCAN+rVV10 single point, 2 runs (6 atoms): 9 s (128 k-points, light settings) and 25 s (48 k-points, spin-polarised) on 4 vCPUs (Intel Xeon).", "r²SCAN+rVV10 single point (6 atoms, 128 k-points, spin-polarised, light settings): 9 s on 16 vCPUs (Intel Xeon).", "r²SCAN+rVV10 relaxation, 2 runs (6 atoms): 30 s (168 k-points, 8 steps) and 36 s (350 k-points, 9 steps) on 16 vCPUs (Intel Xeon).", "r²SCAN+rVV10 single point, 30 runs: from 8 s (6 atoms, 64 k-points, light settings) to 4.5 min (6 atoms, 400 k-points, spin-polarised) on 4 vCPUs (Intel Xeon), summing to 26 min.", "r²SCAN+rVV10 relaxation, 2 runs (12 atoms, spin-polarised): 57 s (90 k-points, 8 steps) and 2.9 min (200 k-points, 2 steps) on 16 vCPUs (Intel Xeon).", "r²SCAN+rVV10 relaxation (12 atoms, 36 k-points, spin-polarised, 5 steps): 89 s on 4 vCPUs (Intel Xeon).", "r²SCAN+rVV10 single point with band energies (12 atoms, 200 k-points, bands at 156 k-points, spin-polarised): 45 s on 16 vCPUs (Intel Xeon).", "r²SCAN+rVV10 single point with band energies, 2 runs (12 atoms, 200 k-points, spin-polarised): 2.4 min (bands at 10 k-points) and 2.5 min (bands at 20 k-points) on 4 vCPUs (Intel Xeon).", "Together these used 3.7 vCPU-hours."]}}